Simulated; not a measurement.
{"formula": "(UO2)2(C2O4)(OH)2·2H2O", "space_group": "P-1", "property": "electric field gradients and quadrupole couplings", "method": {"name": "r²SCAN+rVV10", "program": "dft", "known_error": "In our tests on 74 crystals, 83 quadrupole couplings of various elements lay typically 10% from the measured ones, and within 25% four times in five, though small ones can be far off."}, "notes": ["The gradients are for atoms at rest. Vzz is the tensor's principal value of largest size. A coupling is the size of eQVzz/h, for the isotope's tabulated quadrupole moment Q (Stone, IAEA, INDC(NDS)-0833, 2021). A site's number counts its element's sites in the structure's order. The gradients are calculated with harder PAW data than usual, which can change the gradients at elements other than U by about a tenth.", "Spin–orbit coupling is left out, which can move the gradients at and beside U. In our tests it moved some heavy elements' by next to nothing, and Bi's in Bi₂Se₃ by over half.", "Our tests had no ²H. Where water or a CH₃, NH₃ or NH₄ group turns, a measured coupling is an average, and can be far smaller.", "The remaining notes are on the crystal's structure and ground state.", "Where empty 5f levels set the gap, that in r²SCAN+rVV10 can be far narrower than a hybrid functional's, and we haven't tested it against measurement.", "With spin–orbit coupling a gap in r²SCAN+rVV10 is usually too narrow, so it needn't be nearer the real one than the gap without."], "caution": "Some of these results are doubtful; see the notes after them.", "values": {"sites": {"U": {"Vzz_1e21_V_per_m2": 109, "asymmetry": 0.05, "Vzz_axis": "towards a neighbouring O"}, "H1": {"Vzz_1e21_V_per_m2": 2.74, "asymmetry": 0.17, "isotope": "2H", "quadrupole_coupling_size_MHz": 0.189, "highest_NQR_line_MHz": 0.15}, "H2": {"Vzz_1e21_V_per_m2": 3.25, "asymmetry": 0.13, "isotope": "2H", "quadrupole_coupling_size_MHz": 0.225, "highest_NQR_line_MHz": 0.176}, "H3": {"Vzz_1e21_V_per_m2": 3.62, "asymmetry": 0.02, "isotope": "2H", "quadrupole_coupling_size_MHz": 0.25, "highest_NQR_line_MHz": 0.189}, "C": {"Vzz_1e21_V_per_m2": 4.78, "asymmetry": 0.15}, "O1": {"Vzz_1e21_V_per_m2": -12.6, "asymmetry": 0.74, "isotope": "17O", "quadrupole_coupling_size_MHz": 7.77, "highest_NQR_line_MHz": 2.15}, "O2": {"Vzz_1e21_V_per_m2": 0.69, "asymmetry": 0.5, "isotope": "17O", "quadrupole_coupling_size_MHz": 0.426, "highest_NQR_line_MHz": 0.122}, "O3": {"Vzz_1e21_V_per_m2": 9.33, "asymmetry": 0.18, "isotope": "17O", "quadrupole_coupling_size_MHz": 5.78, "highest_NQR_line_MHz": 1.72}, "O4": {"Vzz_1e21_V_per_m2": -9.9, "asymmetry": 0.9, "isotope": "17O", "quadrupole_coupling_size_MHz": 6.13, "highest_NQR_line_MHz": 1.65}, "O5": {"Vzz_1e21_V_per_m2": 1.11, "asymmetry": 0.19, "isotope": "17O", "quadrupole_coupling_size_MHz": 0.685, "highest_NQR_line_MHz": 0.204}, "O6": {"Vzz_1e21_V_per_m2": -11.2, "asymmetry": 0.55, "isotope": "17O", "quadrupole_coupling_size_MHz": 6.92, "highest_NQR_line_MHz": 1.97}}}, "structure": {"cell": {"a": 5.465, "b": 6.027, "c": 7.703, "alpha": 85.43, "beta": 90.59, "gamma": 83.55}, "sites": [["U", "2i", 0.1363, 0.1539, 0.297], ["H", "2i", 0.0304, 0.647, 0.3149], ["H", "2i", 0.1453, 0.3984, 0.8478], ["H", "2i", 0.2955, 0.7498, 0.4993], ["C", "2i", 0.476, 0.1156, 0.9511], ["O", "2i", 0.0221, 0.467, 0.7601], ["O", "2i", 0.1151, 0.9165, 0.8276], ["O", "2i", 0.1251, 0.8038, 0.4651], ["O", "2i", 0.3282, 0.2576, 0.0205], ["O", "2i", 0.3797, 0.2402, 0.4232], ["O", "2i", 0.4165, 0.854, 0.189]], "relaxed_in": "r²SCAN+rVV10", "starting_structure": "a measured one from the Crystallography Open Database"}, "ground_state": {"method": "r²SCAN+rVV10", "program": "dft", "energy_above_hull_meV_per_atom": 43, "magnetic_order": "none"}, "notes_on_the_results": {"notes": ["Where the asymmetry is near 1, Vzz's sign and axis say little."]}, "run_times": {"this_property": ["r²SCAN+rVV10 single point with electric field gradients (22 atoms, 168 k-points, 800 eV cutoff): 47 s on 16 vCPUs (AMD EPYC)."]}}